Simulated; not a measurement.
{"formula": "Ba2As2Se5", "space_group": "P2_1", "property": "Bader charges", "method": {"name": "r²SCAN+rVV10, with Bader's analysis of the density", "program": "our DFT code", "known_error": "In our tests on over 100 crystals, our DFT code's and VASP's mean charges of an element differed by 0.01 e in the median, and by about 0.3 e at most, in perchlorates, where our DFT code's match a calculation with all the electrons."}, "notes": ["Sites are numbered by element in the order of the structure's list, and are given only where an element's atoms differ by 0.05 e or more.", "A Bader charge is not an oxidation state: in a salt it's usually smaller, and in an alloy it also counts how the atoms share the space.", "Our own script averages the atoms' charges, and gives any maximum of the density on a bond between two like atoms of a non-metal or metalloid to those atoms.", "The remaining notes are on the crystal's structure and ground state.", "The gap in r²SCAN+rVV10 is typically 20 to 30% too narrow, by our tests."], "values": {"mean_charges_e": {"Ba": 1.47, "As": 0.5, "Se": -0.79}, "charges_of_unlike_sites_e": {"As1": 0.43, "As2": 0.44, "As3": 0.54, "As4": 0.6, "Se1": -0.77, "Se2": -0.87, "Se3": -0.82, "Se4": -0.85, "Se5": -0.76, "Se6": -0.87, "Se7": -0.62, "Se8": -0.86, "Se9": -0.87, "Se10": -0.62}, "mean_basin_volumes_Å3": {"Ba": 27.2, "As": 20.0, "Se": 33.6}}, "structure": {"cell": {"a": 9.501, "b": 12.396, "c": 10.056, "beta": 117.61}, "sites": [["Ba", "2a", 0.0789, 0, 0.1434], ["Ba", "2a", 0.1759, 0.6577, 0.3456], ["Ba", "2a", 0.3308, 0.1611, 0.6469], ["Ba", "2a", 0.4169, 0.5078, 0.8408], ["As", "2a", 0.0368, 0.4259, 0.5126], ["As", "2a", 0.2185, 0.736, 0.007], ["As", "2a", 0.2296, 0.8509, 0.7494], ["As", "2a", 0.3996, 0.3087, 0.2619], ["Se", "2a", 0.042, 0.2486, 0.0184], ["Se", "2a", 0.0499, 0.6089, 0.6065], ["Se", "2a", 0.1162, 0.3309, 0.7404], ["Se", "2a", 0.2128, 0.0186, 0.8612], ["Se", "2a", 0.2602, 0.4091, 0.4714], ["Se", "2a", 0.2982, 0.5556, 0.1024], ["Se", "2a", 0.3359, 0.8932, 0.5692], ["Se", "2a", 0.3727, 0.8309, 0.2377], ["Se", "2a", 0.4368, 0.1328, 0.3688], ["Se", "2a", 0.4937, 0.2792, 0.0727]], "relaxed_in": "r²SCAN+rVV10", "starting_structure": "a measured one from the Crystallography Open Database"}, "ground_state": {"method": "r²SCAN+rVV10", "program": "our DFT code", "energy_above_hull_meV_per_atom": 0, "magnetic_order": "none"}, "run_times": {"this_property": ["Our DFT code, r²SCAN+rVV10 single point with Bader charges (36 atoms, 40 k-points): 1.7 min on 16 vCPUs (AMD EPYC)."]}}